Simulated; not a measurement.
{"material": "Hf0.5Zr0.5O2 with Mg on 6.25% of the cation sites and compensating vacancies on 3.12% of the O sites, as a (001) film at +2% biaxial strain", "series": ["Hf0.5Zr0.5O2 with n Mg on cation sites and n anion vacancies, in a cell of 32 formula units, as a (001) film at +2% strain: the number n changes", "Hf0.5Zr0.5O2 with 2 X on cation sites and 2 anion vacancies, in a cell of 32 formula units, as a (001) film at +2% strain: the element X changes", "Hf0.5Zr0.5O2 with 2 Mg on cation sites and 2 anion vacancies, in a cell of 32 formula units, as a (001) film: the strain changes", "Fluorite oxides with 2 Mg on cation sites and 2 anion vacancies, in a cell of 32 formula units, as a (001) film at +2% strain: the host changes"], "method": "Plane-wave PAW DFT in our DFT code, with static nuclei, in a neutral periodic cell of 32 formula units, Hf15Zr15Mg2O62. Structures were searched with the learned potential PET-MAD, which also proposed the steps, and relaxed on r²SCAN+rVV10's forces at the k-point (¼, ¼, ¼). Values in r²SCAN, PBEsol and LDA are each relaxed again in that functional, on its own lattice, and HSE06's are single points on the r²SCAN+rVV10 structures. Energies, gaps and charges are taken on four k-points that include Γ, after a search for lower electronic states, which also tries spin in the main method, and in the others if the gap is narrow. A gap is between the last filled and the first empty level there, a defect's included. The smooth cutoff is centred at 570 eV, or 510 eV in HSE06. The film is a bulk cell with no surfaces, whose plane is held at this strain from the same composition's stress-free polar phase (positive is tensile). It can stretch and shear out of that plane. The polar phase's long axis is a, its polar and spacer layers alternate along b, and its polar axis is c. Space groups are those of the pure oxides. Each phase was tested for a plateau by relaxing its atoms further, towards 0.001 eV/Å, and then its cell if they moved, and any fall of over 0.5 meV per formula unit was kept. The cations are in one fixed quasi-random arrangement. Coordinations are Hoppe's effective ones, with their weighted bond lengths. PET-MAD tried each compensating vacancy or guest anion on each site in turn, separately in each stress-free phase. With several such vacancies that reaches only a few of their arrangements, so a phase's lowest one may lie several to tens of meV per formula unit under the one that is given. The search for the tetragonal phase leans against forms in which Hf and Zr lose their eighth bond, and of two searches for a sevenfold phase, one that keeps it whole is preferred to one that half collapses. Each rival phase is clamped to the same plane, in the lowest of the orientations that fit it best. The polar phase has the film's named orientation, and is listed again in its own lowest one, which is the fair match for its rivals. Lattices are in the first one's axes. The orientations that are tried follow the pure phase's shape and symmetry, so with dopants or vacancies an untried one can lie lower. The other methods keep the main one's orientations, which needn't be their lowest, as the functionals differ in how far they favour a denser one. A phase that wasn't found may last in an orientation that fits less well. Two cells' levels are lined up by the mean electrostatic potential at their O atoms. There is no vibrational, surface or interface energy.", "known_errors": ["The checks against measurements give mean differences, for r²SCAN+rVV10 unless another method is named. Our marks were set beforehand. A value's is in brackets, and changes between compositions or stresses have to be within 50% of their size, with 80% going the right way.", "The polar phase's lattice constants, against measured ones of HfO2 with Ce, Y or Zr and of ZrO2: 0.6% off on 16 values (mark 1%). This met our marks.", "The HSE06 gap, against a film of Hf0.5Zr0.5O2: 6% too high on 1 value (mark 10%). This met our marks.", "The tetragonal phase's energy over the monoclinic's at 0 K, against the heats of that change in hot HfO2 and ZrO2: 28% too high on 2 values (mark 30%); the change is 98% off. This missed our marks.", "Whether the dopants with which one lab found a high remanent polarisation (Y, La, Sr, Ba, Nd, Sm and Er) favour polar over monoclinic HfO2, at 6.25%, more than those with a low one (Al, Ga, In, Mg, Co and Ni): 42 of 42 pairs go the right way. This met our marks. The order within either group wasn't tested.", "Which way HfO2's phases move with more Y, Sr, Ba, Mg or Ce, against experiment: 5 of 6 go the right way. This met our marks. The wrong one is Mg's.", "Other dopants weren't checked, nor the effects of vacancies or strain.", "VASP's r²SCAN+rVV10 differs by 6% on 23 energies (of 36 meV per formula unit on average).", "In undoped crystals, on 33 energies (of 47 meV per formula unit on average), the differences from the RPA are 6% for r²SCAN+rVV10, 33% for r²SCAN, 13% for PBEsol, 35% for LDA and 50% for HSE06.", "A doped cell's stress-free phases are searched twice, the second time harder. So a lower form may remain.", "Another quasi-random arrangement of the dopants changed 84 energies between phases by 24% on average, and 28 meV per formula unit at most."], "doubts": ["Some of these results are doubtful; see the notes after them."], "energy_over_the_polar_phase_meV_per_formula_unit": {"monoclinic (P2₁/c)": {"r²SCAN+rVV10": -72.7, "r²SCAN": -86.7, "PBEsol": -86.2, "LDA": -76.0, "HSE06": -94.7, "methods_agree_on_the_sign": "yes"}, "antipolar orthorhombic (Pbca)": {"r²SCAN+rVV10": -21.4, "r²SCAN": -16.0, "PBEsol": -19.5, "LDA": -22.5, "HSE06": -11.8, "methods_agree_on_the_sign": "yes"}, "tetragonal (P4₂/nmc)": {"r²SCAN+rVV10": 16.5, "LDA": 11.3, "HSE06": 15.3, "methods_agree_on_the_sign": "yes among these, but there is no value in r²SCAN and PBEsol"}, "best-oriented polar": {"r²SCAN+rVV10": -14.5, "r²SCAN": -14.4, "PBEsol": -13.6, "LDA": -13.5, "HSE06": -13.5, "methods_agree_on_the_sign": "yes"}}, "lowest_of_these": {"r²SCAN+rVV10": "monoclinic", "r²SCAN": "monoclinic", "PBEsol": "monoclinic", "LDA": "monoclinic", "HSE06": "monoclinic"}, "changes": {"from": "Hf0.5Zr0.5O2 with Mg on 6.25% of the cation sites and compensating vacancies on 3.12% of the O sites, as a (001) film at 0% biaxial strain", "the monoclinic (P2₁/c) phase's energy over that of the polar phase in the film's named orientation, in meV per formula unit": {"r²SCAN+rVV10": -40.1, "r²SCAN": -40.6, "PBEsol": -38.3, "LDA": -39.3, "HSE06": -39.2, "methods_agree_on_the_sign": "yes"}, "the antipolar orthorhombic (Pbca) phase's energy over that of the polar phase in the film's named orientation, in meV per formula unit": {"r²SCAN+rVV10": -10.0, "r²SCAN": -8.5, "PBEsol": -9.9, "LDA": -10.0, "HSE06": -5.7, "methods_agree_on_the_sign": "yes"}, "the tetragonal (P4₂/nmc) phase's energy over that of the polar phase in the film's named orientation, in meV per formula unit": {"r²SCAN+rVV10": 7.4, "LDA": 13.8, "HSE06": 5.1, "methods_agree_on_the_sign": "yes among these, but there is no value in r²SCAN and PBEsol"}, "the best-oriented polar phase's energy over that of the polar phase in the film's named orientation, in meV per formula unit": {"r²SCAN+rVV10": -14.5, "r²SCAN": -14.4, "PBEsol": -13.6, "LDA": -13.5, "HSE06": -13.5, "methods_agree_on_the_sign": "yes"}, "the polar phase's gap, in eV": {"r²SCAN+rVV10": -0.07, "r²SCAN": -0.05, "PBEsol": -0.04, "LDA": -0.08, "HSE06": -0.06, "methods_agree_on_the_sign": "yes"}, "the polar phase's last filled and first empty levels, in eV": {"HSE06": [-0.03, -0.1]}}, "phases": {"polar orthorhombic (Pca2₁)": {"search": "PET-MAD relaxed 17 starts, of which 17 kept this phase, and r²SCAN+rVV10 refined 1.", "r²SCAN+rVV10": {"a_b_c_A": [5.324, 5.146, 5.02], "angles_deg": [90.4, 90.3, 90.0], "volume_per_cation_site_A3": 34.39, "by_element": {"Mg": {"coordination": 4.9, "bond_A": 2.084, "bader_charge_e": 1.77}, "Hf": {"coordination": 6.5, "bond_A": 2.135, "bader_charge_e": 2.73}, "Zr": {"coordination": 6.5, "bond_A": 2.152, "bader_charge_e": 2.69}, "O": {"coordination": 3.3, "bond_A": 2.141, "bader_charge_e": -1.37}}, "mean_anion_shifts_from_fluorite_A": {"tetragonal_along_a": 0.339, "polar_along_c": 0.228, "antipolar_along_c": 0.241}, "mean_stress_in_the_plane_GPa": 7.9, "rms_shift_from_the_pure_phase_A": 0.16}, "r²SCAN": {"a_b_c_A": [5.341, 5.157, 5.036], "angles_deg": [90.4, 90.3, 90.0]}, "PBEsol": {"a_b_c_A": [5.318, 5.141, 5.012], "angles_deg": [90.4, 90.3, 90.0]}, "LDA": {"a_b_c_A": [5.27, 5.102, 4.967], "angles_deg": [90.4, 90.3, 90.0]}, "gap_eV": {"r²SCAN+rVV10": 4.19, "r²SCAN": 4.25, "PBEsol": 3.74, "LDA": 3.72, "HSE06": 5.32}, "lowest_sites_found": [{"what": "anion vacancy", "bonded_sites": ["Hf", "Mg", "Zr"], "nearest_dopant_A": 2.2, "nearest_vacancy_A": 3.0}, {"what": "anion vacancy", "bonded_sites": ["Hf", "Mg", "Zr"], "nearest_dopant_A": 2.1, "nearest_vacancy_A": 3.0}]}, "monoclinic (P2₁/c)": {"search": "PET-MAD relaxed 18 starts, of which 18 kept this phase, and r²SCAN+rVV10 refined 2.", "r²SCAN+rVV10": {"a_b_c_A": [5.324, 5.146, 5.123], "angles_deg": [90.1, 99.3, 90.0], "volume_per_cation_site_A3": 34.63, "by_element": {"Mg": {"coordination": 5.7, "bond_A": 2.109, "bader_charge_e": 1.77}, "Hf": {"coordination": 6.6, "bond_A": 2.121, "bader_charge_e": 2.71}, "Zr": {"coordination": 6.5, "bond_A": 2.133, "bader_charge_e": 2.68}, "O": {"coordination": 3.4, "bond_A": 2.128, "bader_charge_e": -1.36}}, "mean_stress_in_the_plane_GPa": 0.6}, "r²SCAN": {"a_b_c_A": [5.341, 5.157, 5.137], "angles_deg": [90.1, 99.4, 90.0]}, "PBEsol": {"a_b_c_A": [5.318, 5.141, 5.121], "angles_deg": [90.1, 99.6, 90.0]}, "LDA": {"a_b_c_A": [5.27, 5.102, 5.081], "angles_deg": [90.1, 99.7, 90.0]}, "gap_eV": {"r²SCAN+rVV10": 4.12, "r²SCAN": 4.16, "PBEsol": 3.66, "LDA": 3.62, "HSE06": 5.25}, "last_filled_and_first_empty_levels'_shifts_from_the_polar_phase_eV": {"HSE06": [-0.01, -0.08]}, "lowest_sites_found": [{"what": "anion vacancy", "bonded_sites": ["Hf", "Mg", "Zr"], "nearest_dopant_A": 2.0, "nearest_vacancy_A": 6.2}, {"what": "anion vacancy", "bonded_sites": ["Hf", "Mg", "Zr"], "nearest_dopant_A": 2.0, "nearest_vacancy_A": 6.2}]}, "antipolar orthorhombic (Pbca)": {"search": "PET-MAD relaxed 18 starts, of which 18 kept this phase, and r²SCAN+rVV10 refined 1.", "r²SCAN+rVV10": {"a_b_c_A": [5.324, 5.146, 4.943], "angles_deg": [90.0, 90.6, 90.0], "volume_per_cation_site_A3": 33.86, "by_element": {"Mg": {"coordination": 5.6, "bond_A": 2.138, "bader_charge_e": 1.77}, "Hf": {"coordination": 6.7, "bond_A": 2.14, "bader_charge_e": 2.73}, "Zr": {"coordination": 6.5, "bond_A": 2.149, "bader_charge_e": 2.68}, "O": {"coordination": 3.4, "bond_A": 2.143, "bader_charge_e": -1.36}}, "mean_stress_in_the_plane_GPa": 6.3}, "r²SCAN": {"a_b_c_A": [5.341, 5.157, 4.958], "angles_deg": [89.9, 90.6, 90.0]}, "PBEsol": {"a_b_c_A": [5.318, 5.141, 4.937], "angles_deg": [89.8, 90.6, 90.0]}, "LDA": {"a_b_c_A": [5.27, 5.102, 4.897], "angles_deg": [90.0, 90.6, 90.0]}, "gap_eV": {"r²SCAN+rVV10": 4.03, "r²SCAN": 4.07, "PBEsol": 3.58, "LDA": 3.56, "HSE06": 5.15}, "last_filled_and_first_empty_levels'_shifts_from_the_polar_phase_eV": {"HSE06": [0.02, -0.14]}, "lowest_sites_found": [{"what": "anion vacancy", "bonded_sites": ["Mg", "Zr", "Zr"], "nearest_dopant_A": 2.2, "nearest_vacancy_A": 4.6}, {"what": "anion vacancy", "bonded_sites": ["Hf", "Mg", "Zr"], "nearest_dopant_A": 2.0, "nearest_vacancy_A": 4.6}]}, "tetragonal (P4₂/nmc)": {"search": "PET-MAD relaxed 25 starts, of which 25 kept this phase, and r²SCAN+rVV10 refined 4.", "r²SCAN+rVV10": {"a_b_c_A": [5.324, 5.146, 5.024], "angles_deg": [90.5, 89.3, 90.0], "volume_per_cation_site_A3": 34.41, "by_element": {"Mg": {"coordination": 4.8, "bond_A": 2.067, "bader_charge_e": 1.77}, "Hf": {"coordination": 6.0, "bond_A": 2.121, "bader_charge_e": 2.72}, "Zr": {"coordination": 6.5, "bond_A": 2.159, "bader_charge_e": 2.69}, "O": {"coordination": 3.2, "bond_A": 2.137, "bader_charge_e": -1.37}}, "mean_stress_in_the_plane_GPa": 8.1, "rms_shift_from_the_pure_phase_A": 0.29, "share_of_Hf_and_Zr_with_eight_bonds_of_those_that_vacancies_allow": 0.44}, "LDA": {"a_b_c_A": [5.27, 5.102, 4.97], "angles_deg": [90.9, 89.7, 90.0]}, "gap_eV": {"r²SCAN+rVV10": 4.58, "LDA": 4.03, "HSE06": 5.75}, "last_filled_and_first_empty_levels'_shifts_from_the_polar_phase_eV": {"HSE06": [-0.09, 0.34]}, "lowest_sites_found": [{"what": "anion vacancy", "bonded_sites": ["Hf", "Mg", "Zr", "Zr"], "nearest_dopant_A": 2.1, "nearest_vacancy_A": 5.7}, {"what": "anion vacancy", "bonded_sites": ["Hf", "Hf", "Mg", "Zr"], "nearest_dopant_A": 2.1, "nearest_vacancy_A": 5.7}]}, "best-oriented polar": {"search": "PET-MAD relaxed 18 starts, of which 18 kept this phase, and r²SCAN+rVV10 refined 2.", "r²SCAN+rVV10": {"a_b_c_A": [5.324, 5.146, 4.988], "angles_deg": [90.3, 89.3, 90.0], "volume_per_cation_site_A3": 34.16, "by_element": {"Mg": {"coordination": 4.9, "bond_A": 2.079, "bader_charge_e": 1.77}, "Hf": {"coordination": 6.5, "bond_A": 2.131, "bader_charge_e": 2.73}, "Zr": {"coordination": 6.5, "bond_A": 2.149, "bader_charge_e": 2.69}, "O": {"coordination": 3.3, "bond_A": 2.137, "bader_charge_e": -1.37}}, "mean_stress_in_the_plane_GPa": 5.8}, "r²SCAN": {"a_b_c_A": [5.341, 5.157, 5.002], "angles_deg": [90.3, 89.3, 90.0]}, "PBEsol": {"a_b_c_A": [5.318, 5.141, 4.98], "angles_deg": [90.3, 89.3, 90.0]}, "LDA": {"a_b_c_A": [5.27, 5.102, 4.938], "angles_deg": [90.4, 89.3, 90.0]}, "gap_eV": {"r²SCAN+rVV10": 4.2, "r²SCAN": 4.26, "PBEsol": 3.76, "LDA": 3.74, "HSE06": 5.34}, "last_filled_and_first_empty_levels'_shifts_from_the_polar_phase_eV": {"HSE06": [-0.02, 0.0]}}, "non-polar orthorhombic (Pbcn)": {"not_found": "It wasn't found without stress, so it wasn't tried as a film."}}, "r²SCAN+rVV10_structure_of_the_polar_phase": {"cell_A": [[10.649, 0.0, 0.0], [0.0, 10.293, 0.0], [-0.055, -0.068, 10.04]], "fractional_positions": {"Mg": "0.0233 0.0448 0.9899; 0.2365 0.4891 0.2708", "Hf": "0.0162 0.0075 0.4943; 0.9847 0.2428 0.7488; 0.0189 0.4994 0.4992; 0.9733 0.7198 0.2588; 0.2667 0.2429 0.5061; 0.2629 0.7380 0.4878; 0.4842 0.2488 0.2532; 0.4852 0.2431 0.7512; 0.5074 0.5109 0.9993; 0.5146 0.5099 0.4997; 0.4787 0.7378 0.2479; 0.7382 0.0113 0.7462; 0.7685 0.2422 0.9986; 0.7664 0.2404 0.4965; 0.7463 0.7397 0.0115", "Zr": "0.9895 0.2423 0.2469; 0.0190 0.5104 0.0050; 0.9937 0.7357 0.7346; 0.2523 0.0164 0.2555; 0.2314 0.0064 0.7558; 0.2664 0.2474 0.0045; 0.2351 0.5062 0.7488; 0.2563 0.7450 0.9980; 0.5179 0.0086 0.9970; 0.5186 0.0092 0.4981; 0.4799 0.7447 0.7462; 0.7428 0.0087 0.2410; 0.7298 0.4993 0.2503; 0.7344 0.5059 0.7547; 0.7610 0.7454 0.5035", "O": "0.1434 0.1223 0.1269; 0.1175 0.1409 0.3758; 0.1381 0.1356 0.6233; 0.1196 0.1618 0.8713; 0.0689 0.4086 0.1741; 0.1798 0.4015 0.4428; 0.0660 0.4079 0.6804; 0.1860 0.4160 0.9332; 0.1061 0.6820 0.1155; 0.1105 0.6328 0.3736; 0.1378 0.6414 0.6196; 0.1112 0.6378 0.8679; 0.1692 0.8970 0.4003; 0.0683 0.9042 0.6640; 0.1517 0.9027 0.9200; 0.4001 0.1061 0.1295; 0.3686 0.1129 0.3801; 0.3918 0.1088 0.6275; 0.3637 0.1089 0.8787; 0.3188 0.3325 0.1837; 0.4330 0.3427 0.4330; 0.3178 0.3387 0.6829; 0.4327 0.3433 0.9271; 0.3844 0.6184 0.1156; 0.3652 0.6091 0.3711; 0.3852 0.6094 0.6202; 0.3600 0.6118 0.8702; 0.3144 0.8501 0.1677; 0.4239 0.8505 0.4157; 0.3148 0.8451 0.6657; 0.4225 0.8517 0.9159; 0.6439 0.1389 0.1214; 0.6179 0.1408 0.3714; 0.6395 0.1432 0.6230; 0.6151 0.1419 0.8726; 0.5636 0.4086 0.1756; 0.6789 0.4053 0.4286; 0.5668 0.4105 0.6814; 0.6831 0.4131 0.9319; 0.6293 0.6379 0.1295; 0.6102 0.6437 0.3770; 0.6380 0.6400 0.6283; 0.6055 0.6443 0.8792; 0.5817 0.8931 0.1632; 0.6828 0.9058 0.4190; 0.5735 0.9050 0.6706; 0.6934 0.9068 0.9207; 0.8932 0.1139 0.1192; 0.8672 0.1050 0.3713; 0.8885 0.1093 0.6195; 0.8643 0.1132 0.8685; 0.8154 0.3373 0.1787; 0.9296 0.3399 0.4252; 0.8152 0.3431 0.6742; 0.9268 0.3544 0.9205; 0.8709 0.5967 0.1285; 0.8599 0.6051 0.3784; 0.8895 0.6045 0.6261; 0.8632 0.6500 0.8793; 0.8475 0.8497 0.1546; 0.9270 0.8424 0.4197; 0.8253 0.8464 0.6780"}}, "notes_on_the_results": {"doubts": ["The cell that is listed as tetragonal is so only on average. It has distorted with the cell's own period, and only 44% of the Hf and Zr that could have eight bonds keep them. An undistorted tetragonal phase would lie higher.", "In r²SCAN, the tetragonal phase distorted past our own limits for counting it as that phase. It ended 0.56 Å rms from the pure tetragonal phase, with 7 atoms over 0.7 Å from its sites, and 20% of the way to the antipolar phase.", "In PBEsol, the tetragonal phase distorted past our own limits for counting it as that phase. It ended 0.57 Å rms from the pure tetragonal phase, with 10 atoms over 0.7 Å from its sites, and 20% of the way to the antipolar phase."]}, "run_times": ["one phase's search with PET-MAD, and its r²SCAN+rVV10 relaxations in our DFT code, 5 runs (94 atoms): 1,218 to 2,500 s each on 4 vCPUs (AMD EPYC).", "one phase's search with PET-MAD, and its r²SCAN+rVV10 relaxations in our DFT code, 5 runs (94 atoms): 1,594 to 3,925 s each on 8 vCPUs (AMD EPYC).", "tighter r²SCAN+rVV10 relaxations of the phases in our DFT code, 6 runs (94 atoms): 60 to 104 s each on 8 vCPUs (AMD EPYC 9755, Intel Xeon).", "one phase's r²SCAN+rVV10 relaxations in our DFT code as a clamped film, with starts and steps from PET-MAD, 5 runs (94 atoms): 152 to 821 s each on 8 vCPUs (AMD EPYC 9755, Intel Xeon).", "r²SCAN+rVV10 single points in our DFT code, with a search for lower electronic states and Bader charges (94 atoms): 2,462 s on 8 vCPUs (AMD EPYC 9755).", "the phases, bands and saddle relaxed again in r²SCAN, in our DFT code, with steps from PET-MAD (94 atoms): 1,827 s on 8 vCPUs (AMD EPYC 9755).", "tighter r²SCAN relaxations of the phases in our DFT code (94 atoms): 182 s on 8 vCPUs (AMD EPYC 9755).", "r²SCAN single points in our DFT code, with a search for lower electronic states (94 atoms): 730 s on 8 vCPUs (AMD EPYC 9755).", "the phases, bands and saddle relaxed again in PBEsol, in our DFT code, with steps from PET-MAD (94 atoms): 2,735 s on 8 vCPUs (AMD EPYC 9755).", "tighter PBEsol relaxations of the phases in our DFT code (94 atoms): 213 s on 8 vCPUs (AMD EPYC 9755).", "PBEsol single points in our DFT code, with a search for lower electronic states (94 atoms): 164 s on 8 vCPUs (AMD EPYC 9755).", "the phases, bands and saddle relaxed again in LDA, in our DFT code, with steps from PET-MAD (94 atoms): 2,512 s on 8 vCPUs (AMD EPYC 9755).", "tighter LDA relaxations of the phases in our DFT code (94 atoms): 192 s on 8 vCPUs (AMD EPYC 9755).", "LDA single points in our DFT code, with a search for lower electronic states (94 atoms): 203 s on 8 vCPUs (AMD EPYC 9755).", "HSE06 single points in our DFT code, with a search for lower electronic states (94 atoms): 74 s on one H100.", "r²SCAN+rVV10 single points in our DFT code, with a search for lower electronic states (94 atoms): 206 s on 8 vCPUs (AMD EPYC 9755)."]}